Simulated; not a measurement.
{"formula": "Cs3SrMn2Br9", "space_group": "P-3m1", "property": "altermagnetism and spin splitting", "method": {"name": "r²SCAN+U+rVV10 (U = 1.7 eV on Mn)", "program": "dft", "known_error": "Its classing of a given order agreed with a second analysis for all 137 antiferromagnets in our tests, so it is as sure as the calculated order and structure."}, "notes": ["In the calculated order, spins are opposed in all of the Mn–Mn pairs at 5.42 Å and in none at 7.82 Å. The real crystal's pattern can be another.", "The remaining notes are on the crystal's structure and ground state.", "In our tests on five chlorides and bromides, the gap in r²SCAN with a U was up to 1.5 eV too narrow.", "r²SCAN+U+rVV10 can choose the wrong magnetic order, or give one to a crystal that really has none."], "values": {"is_altermagnet": false, "largest_spin_moment_within_a_sphere_μB": 4.53}, "structure": {"cell": {"a": 7.819, "c": 9.635}, "sites": [["Cs", "1a", 0, 0, 0], ["Cs", "2d", "1/3", "2/3", 0.3267], ["Sr", "1b", 0, 0, 0.5], ["Mn", "2d", "1/3", "2/3", 0.8448], ["Br", "3e", 0.5, 0, 0], ["Br", "6i", 0.1751, 0.8249, 0.6812]], "relaxed_in": "r²SCAN+U+rVV10 (U = 1.7 eV on Mn)", "starting_structure": "a calculated one from the Alexandria database"}, "ground_state": {"method": "r²SCAN+U+rVV10", "program": "dft", "energy_above_hull_meV_per_atom": 29, "magnetic_order": "antiferromagnetic"}, "notes_on_the_results": {"notes": ["It isn't an altermagnet, since an inversion takes one spin's atoms to the other's, which makes the two spins' bands the same at every k-point. None of the orders that were searched is one."]}}